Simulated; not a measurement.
{"material": "amorphous LaAlO₃", "defect": "Zr in place of La", "method": "These results are calculated by density functional theory, in the hybrid HSE06 unless a key names another functional. The film is modelled by 6 periodic cells, with no surface, which were chosen from 8 for a low energy and a wide gap. First the learned potential PET-MAD-S 1.6 quenched them from the melt at about 60 K/ps, with springs to keep hot anions from pairing. r²SCAN then aged each by keeping whichever of over 100 local disturbances lowered it, and r²SCAN+rVV10 relaxed it to zero stress. Plain r²SCAN then relaxed its atoms once more. Each site is a random La atom of a cell. The film only relaxes about the defect, and isn't melted or annealed with it, so an impurity that was there during growth may be bonded otherwise. Our plane-wave PAW DFT code relaxed each charge at fixed volume and spin, first in r²SCAN (500 eV) from distorted starts and from the neighbouring charges' structures, and then in HSE06 (450 eV) from the best of those, at the k-point (¼, ¼, ¼), with Γ too for the band edges. Spin–orbit coupling and zero-point motion are left out. Charged cells have Kumagai and Oba's correction, and vertical levels that of Gake et al., both in our own code, with the film's dielectric constants from perturbation theory in r²SCAN, at Γ in one to three of its cells.", "known_error": "In our tests, mostly on vacancies, H and main-group guests in oxides and nitrides, a site's thermodynamic level in HSE06 moved by 0.05 eV in VASP at the same structures (root mean square), by 0.2 in a cell four times as large, and by 0.2 with 60% more starts, which moved a mean of six sites by 0.1. Most hardly moved, and a few by 1 eV or more. Those starts moved HSE06's vertical levels by 0.4 eV, and formation energies in both HSE06 and r²SCAN by 0.2, apart from two sites in Si₃N₄. Where we compared them, HSE06's gaps of such cells lay from about 1.5 eV under measured ones (SiO₂ and AlN) to about 1 over (Nb₂O₅), so whether a level near an edge is in a real film's gap isn't settled.", "check_against_measurements": "In HSE06, eleven vertical levels in amorphous oxides were 0.9 eV from measured absorption, photoemission and detrapping energies (root mean square), which misses our bar of 0.6, though an absorption also has the attraction that these leave out. The error in a change was 1.2 eV, against 2.1 for predicting none. HSE06's thermodynamic levels in two silicate glasses failed against redox potentials in melts: under 80% of pairs were in order, and changes were worse than predicting none. A melt compensates each charge and these cells don't, and the errors follow the defect's charge, by about 1 eV for each unit.", "definitions": "A level is the Fermi level at which two relaxed charges are equal in energy, whatever barrier lies between them. A vertical level keeps the atoms of its first charge, and has no attraction between electron and hole. Each method's edges are its own highest filled and lowest empty levels of the same cell with nothing added. They can be tail states, and they and the film's own traps can lie on the miscoordinated atoms that a fast quench leaves. U is the level at which a charge gains an electron less that at which it loses one. It is given only at sites where every carrier is on or beside the defect, and the spin on the Zr changes in both steps with no bond between anions made or broken, so its mean needn't be the difference of the mean levels. A carrier counts as spread if under about half of it lies in a sphere of 15 atoms' volume. So small a cell can't hold a shallow, hydrogen-like state. A state with no unpaired electron is spin-restricted. Each method has its own state of each charge, which is the lowest that it found, except that one with a spread carrier has to be 0.7 eV lower to count, and one with a carrier trapped elsewhere 0.5 eV. Charges that weren't tried can be lower, as the film itself can trap further carriers. A bond is any contact within 0.45 Å of the covalent radii's sum that no third atom bridges at over 80°. Formation energies have the Fermi level at the method's own valence edge, and exchange atoms with ω-Zr and double hcp La. They leave out what the glass itself gained, where undoing the defect shows a gain. If the Zr held all the change, its formal valence would be the charge plus 3. An atom's spin or share is that in its Voronoi cell.", "charges_tried": ["+1", "0", "−1"], "site": "3 of 6", "place_angstrom": [2.5, 2.06, 3.14], "bonds_of_the_La_that_was_there_in_r2scan": "O at 2.40, O at 2.41, O at 2.42, O at 2.43, O at 2.46, O at 2.55, O at 2.75 Å", "the_host_cells_atoms_by_number_of_bonds_in_r2scan": {"Al": {"4": 19, "5": 2}, "La": {"6": 5, "7": 14, "8": 1, "9": 1}, "O": {"3": 23, "4": 38, "5": 2}}, "structure_before_relaxing_made_from_the_r2scan_host": {"lattice_angstrom": [[11.332, 0.289, -0.009], [0.288, 11.696, -0.043], [-0.014, -0.048, 11.391]], "positions_angstrom": {"Al1": [4.22, 6.89, 7.41], "Al2": [6.36, 9.76, 7.39], "Al3": [9.14, 10.61, 2.64], "Al4": [6.61, 5.69, 11.42], "Al5": [6.02, 2.15, 4.17], "Al6": [5.39, 3.03, 1.18], "Al7": [9.27, 9.07, 5.25], "Al8": [6.73, 0.78, 8.24], "Al9": [10.69, 9.24, 0.41], "Al10": [2.46, 10.74, 2.76], "Al11": [7.41, 11.11, 5.25], "Al12": [1.83, 2.21, 9.28], "Al13": [9.64, 5.77, 4.71], "Al14": [2.27, 3.76, 0.57], "Al15": [2.52, 9.67, 0.08], "Al16": [8.37, 2.14, 6.21], "Al17": [7.69, 10.4, 10.29], "Al18": [0.33, 8.42, 3.4], "Al19": [1.83, 5.72, 2.81], "Al20": [10.42, 1.6, 8.35], "Al21": [4.08, 7.48, 1.73], "La22": [7.16, 7.53, 2.71], "La23": [0.74, 7.24, 6.71], "La24": [10.28, 5.28, 1.05], "La25": [4.07, 8.84, 4.82], "La26": [1.41, 10.44, 8.62], "La27": [11.18, 1.09, 0.65], "La28": [5.16, 8.24, 10.09], "La29": [1.58, 6.44, 10.12], "La30": [5.7, 11.02, 2.06], "La31": [7.32, 6.85, 6.57], "La32": [8.86, 7.44, 9.9], "La33": [4.57, 4.0, 8.62], "La34": [3.71, 0.55, 6.22], "La35": [1.33, 3.65, 6.16], "La36": [4.19, 0.34, 10.24], "La37": [10.05, 4.83, 7.87], "La38": [11.36, 0.13, 5.2], "La39": [4.44, 5.01, 4.81], "La40": [8.19, 2.7, 10.36], "La41": [8.75, 2.63, 3.09], "O42": [0.9, 5.41, 8.15], "O43": [11.14, 5.66, 5.6], "O44": [5.4, 5.62, 7.05], "O45": [6.68, 6.4, 9.81], "O46": [0.99, 8.23, 8.74], "O47": [1.59, 5.32, 1.06], "O48": [2.4, 3.65, 10.2], "O49": [7.17, 2.9, 5.22], "O50": [5.68, 11.31, 8.11], "O51": [2.44, 10.52, 6.48], "O52": [1.12, 2.66, 1.25], "O53": [5.78, 10.42, 5.69], "O54": [2.11, 4.34, 3.9], "O55": [7.66, 9.73, 2.36], "O56": [4.38, 2.38, 4.61], "O57": [1.89, 9.23, 3.41], "O58": [7.91, 9.44, 6.34], "O59": [3.21, 10.84, 1.17], "O60": [9.77, 1.91, 5.15], "O61": [5.22, 8.37, 7.45], "O62": [3.37, 9.92, 9.95], "O63": [4.96, 8.77, 2.56], "O64": [3.75, 3.53, 1.46], "O65": [8.91, 7.47, 4.58], "O66": [0.89, 0.22, 2.89], "O67": [9.0, 2.55, 7.82], "O68": [10.5, 9.46, 2.22], "O69": [1.67, 1.52, 5.32], "O70": [3.71, 6.55, 9.04], "O71": [6.22, 3.98, 11.37], "O72": [3.38, 6.54, 3.02], "O73": [3.4, 4.09, 6.66], "O74": [10.83, 7.5, 11.33], "O75": [9.23, 0.47, 2.06], "O76": [9.17, 9.74, -0.37], "O77": [10.13, 1.41, 10.04], "O78": [1.7, 0.75, 10.23], "O79": [11.07, 11.86, 7.42], "O80": [11.04, 9.12, 5.07], "O81": [8.59, 5.1, 5.97], "O82": [5.89, 6.99, 4.61], "O83": [8.08, 6.33, 0.85], "O84": [9.42, 4.93, 10.08], "O85": [7.49, 0.6, 6.64], "O86": [9.46, 3.07, 0.93], "O87": [0.76, 9.86, 11.37], "O88": [0.43, 2.48, 8.23], "O89": [7.25, 9.23, 8.97], "O90": [6.58, 0.5, 3.95], "O91": [6.18, 2.37, 8.69], "O92": [3.1, 7.04, 6.08], "O93": [3.8, 11.29, 3.76], "O94": [7.56, 0.32, 9.71], "O95": [3.06, 8.03, 0.41], "O96": [5.42, 6.73, 0.87], "O97": [9.02, 10.65, 4.44], "O98": [5.25, 1.35, 0.69], "O99": [0.45, 6.73, 3.13], "O100": [9.46, 4.92, 3.2], "O101": [3.29, 1.79, 8.36], "O102": [9.52, 7.13, 7.76], "O103": [6.15, 10.3, -0.23], "O104": [6.32, 3.06, 2.68], "Zr105": [2.5, 2.06, 3.14]}}, "gap_in_hse06_ev": 5.32, "gap_in_r2scan_ev": 4.25, "levels": [{"charges": "+1/0", "above_valence_edge_in_hse06_ev": 4.48, "below_conduction_edge_in_hse06_ev": 0.84, "above_valence_edge_in_r2scan_ev": 3.67}, {"charges": "0/−1", "above_valence_edge_in_hse06_ev": 5.03, "below_conduction_edge_in_hse06_ev": 0.3, "above_valence_edge_in_r2scan_ev": 4.19}], "vertical_levels": [{"from_charge": "+1", "to_charge": "0", "above_valence_edge_in_hse06_ev": 5.58, "below_conduction_edge_in_hse06_ev": -0.26, "notes_on_hse06": ["Here it lies within the conduction band."]}, {"from_charge": "0", "to_charge": "+1", "above_valence_edge_in_hse06_ev": 3.19, "below_conduction_edge_in_hse06_ev": 2.13}, {"from_charge": "−1", "to_charge": "0", "above_valence_edge_in_hse06_ev": 3.93, "below_conduction_edge_in_hse06_ev": 1.39}], "u_by_charge_in_hse06_ev": {"0": 0.54}, "states_in_hse06": [{"charge": "+1", "unpaired_electrons": 0, "lowest_of_the_charges_tried_at_fermi_levels": "below 4.48 eV", "formation_energy_in_r2scan_ev": -2.13, "correction_included_in_hse06_ev": 0.07, "bonds_of_the_added_Zr": "O at 2.05, O at 2.06, O at 2.10, O at 2.15, O at 2.15, O at 2.34 Å", "unpaired_electrons_tried_in_either_method": [0], "starts": {"HSE06": 1, "r²SCAN": 7}, "largest_force_ev_per_angstrom": 0.047, "relaxed_positions_of_atoms_that_moved_over_0.15_angstrom": {"Al5": [5.85, 2.23, 4.03], "Al11": [7.42, 11.4, 5.18], "Al13": [9.61, 5.58, 4.77], "Al16": [8.21, 2.74, 6.16], "La37": [10.16, 4.8, 8.01], "La38": [11.05, 0.39, 4.98], "La41": [8.6, 2.62, 2.97], "O49": [6.65, 3.08, 5.31], "O51": [2.73, 10.52, 6.54], "O52": [1.11, 2.66, 1.44], "O53": [5.97, 10.47, 5.65], "O54": [1.99, 4.2, 3.78], "O56": [4.12, 2.19, 4.12], "O58": [7.97, 9.12, 6.51], "O60": [9.52, 2.12, 5.08], "O64": [3.62, 3.25, 1.54], "O65": [8.88, 7.29, 4.68], "O66": [1.16, 0.46, 2.87], "O69": [1.59, 1.68, 5.08], "O73": [3.55, 3.83, 6.48], "O75": [9.53, 0.43, 2.41], "O79": [11.17, 11.96, 7.24], "O81": [8.62, 4.7, 6.03], "O85": [7.46, 0.83, 6.55], "O90": [6.64, 0.68, 3.81], "O93": [3.91, 11.12, 3.86], "O97": [8.92, 10.58, 4.53], "O98": [5.41, 1.34, 0.63], "O102": [9.47, 6.96, 7.82], "O104": [6.24, 3.23, 2.64], "Zr105": [2.29, 2.26, 3.19]}}, {"charge": "0", "unpaired_electrons": 1, "carriers": "on or beside the defect", "lowest_of_the_charges_tried_at_fermi_levels": "above 4.48 eV and below 5.03 eV", "formation_energy_in_r2scan_ev": 1.54, "bonds_of_the_added_Zr": "O at 2.15, O at 2.15, O at 2.17, O at 2.21, O at 2.23, O at 2.50 Å", "atoms_with_most_spin": [{"atom": "Zr105", "spin": 0.63}], "unpaired_electrons_tried_in_either_method": [1], "starts": {"HSE06": 1, "r²SCAN": 9}, "largest_force_ev_per_angstrom": 0.02, "relaxed_positions_of_atoms_that_moved_over_0.15_angstrom": {"Al5": [5.84, 2.24, 4.07], "Al11": [7.41, 11.38, 5.18], "Al13": [9.62, 5.59, 4.77], "Al16": [8.25, 2.74, 6.17], "La37": [10.17, 4.8, 8.02], "La38": [11.08, 0.36, 5.01], "La41": [8.61, 2.61, 2.99], "O49": [6.73, 3.07, 5.3], "O51": [2.74, 10.43, 6.55], "O52": [1.15, 2.63, 1.41], "O53": [5.98, 10.43, 5.65], "O56": [4.14, 2.29, 4.3], "O58": [7.98, 9.11, 6.52], "O60": [9.58, 2.12, 5.1], "O65": [8.88, 7.29, 4.67], "O66": [1.1, 0.42, 2.88], "O73": [3.41, 3.96, 6.56], "O75": [9.49, 0.43, 2.38], "O79": [11.15, 11.94, 7.28], "O81": [8.64, 4.7, 6.03], "O85": [7.48, 0.8, 6.56], "O90": [6.61, 0.67, 3.84], "O93": [3.9, 11.13, 3.86], "O97": [8.91, 10.56, 4.53], "O98": [5.4, 1.37, 0.59], "O102": [9.44, 6.95, 7.81], "Zr105": [2.29, 2.18, 3.18]}}, {"charge": "−1", "unpaired_electrons": 0, "carriers": "on or beside the defect", "lowest_of_the_charges_tried_at_fermi_levels": "above 5.03 eV", "formation_energy_in_r2scan_ev": 5.72, "correction_included_in_hse06_ev": 0.15, "bonds_of_the_added_Zr": "O at 2.08, O at 2.10, O at 2.22, O at 2.23, O at 2.27 Å", "other_minima": [{"uncorrected_energy_over_this_in_hse06_ev": 0.05, "unpaired_electrons": 2, "carriers": "some trapped elsewhere in the film"}], "unpaired_electrons_tried_in_either_method": [0, 2], "starts": {"HSE06": 3, "r²SCAN": 12}, "largest_force_ev_per_angstrom": 0.008, "relaxed_positions_of_atoms_that_moved_over_0.15_angstrom": {"Al5": [5.82, 2.24, 4.08], "Al7": [9.21, 8.95, 5.35], "Al11": [7.41, 11.38, 5.21], "Al13": [9.55, 5.6, 4.78], "Al16": [8.15, 2.74, 6.22], "La26": [1.54, 10.46, 8.43], "La31": [7.27, 6.71, 6.62], "La33": [4.41, 3.9, 8.5], "La35": [1.21, 3.5, 5.92], "La37": [10.16, 4.79, 8.02], "La38": [11.03, 0.46, 4.93], "O49": [6.59, 3.06, 5.39], "O51": [2.85, 10.33, 6.57], "O52": [1.36, 2.52, 1.33], "O53": [5.99, 10.41, 5.67], "O54": [2.19, 4.3, 3.77], "O56": [4.1, 2.26, 4.24], "O58": [7.99, 9.11, 6.57], "O60": [9.45, 2.12, 5.16], "O64": [3.84, 3.72, 1.34], "O65": [8.83, 7.31, 4.7], "O66": [1.11, 0.34, 2.86], "O69": [1.71, 1.32, 5.29], "O71": [6.37, 4.02, 11.41], "O73": [3.3, 3.91, 6.51], "O75": [9.49, 0.42, 2.42], "O79": [11.14, 11.93, 7.26], "O81": [8.58, 4.69, 6.04], "O85": [7.43, 0.8, 6.6], "O90": [6.6, 0.67, 3.88], "O93": [3.93, 11.06, 3.85], "O97": [8.91, 10.56, 4.56], "O100": [9.29, 4.94, 3.2], "O102": [9.42, 6.94, 7.8], "Zr105": [2.13, 2.15, 3.22]}}]}